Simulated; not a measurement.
{"formula": "SnTa3(PO4)6", "space_group": "R3", "property": "dielectric response", "method": {"name": "PBEsol+U (U = 2.5 eV on Ta) perturbation theory, at 0 K, in its magnetic order", "program": "dft", "known_error": "In our tests of PBEsol on magnetic insulators, nearly all with a U, the electronic permittivity was typically 17% above the measured one (17 crystals, whose mean errors ran from 5 to 40%), and the static one typically 15% off, mostly too high, and at worst by about 43% (19, many measured at room temperature), but no tested crystal had a moment on a 4d or 5d metal."}, "notes": ["The indices and the reflectance, at normal incidence, hold well below the gap and above the vibrations, and the polarisability is by Clausius and Mossotti's relation. A single permittivity is a mean over directions, and the single index and the reflectance follow from the mean electronic permittivity. The principal indices are listed lowest first, and the birefringence is their spread.", "Tensors have x along a and y in the plane of a and b, and a Born tensor is that of the atom at its site's listed position, with a row for each direction of the field. An element's sites are numbered in the structure's order.", "The listed frequencies are harmonic, at Γ and transverse, with each degenerate set given once. Stability away from Γ wasn't calculated.", "The static permittivity is for a cell that keeps its shape, so it leaves out any part from a piezoelectric strain.", "The values leave out spin–orbit coupling.", "The remaining notes are on the crystal's structure and ground state.", "The magnetic orders were compared without spin–orbit coupling, which is strong on Ta, and can change which is lowest.", "r²SCAN can choose the wrong magnetic order, or give one to a crystal that really has none."], "caution": "Some of these results are doubtful; see the notes after them.", "structure": {"cell": {"a": 8.702, "c": 22.167}, "sites": [["Sn", "3a", 0, 0, -0.0007], ["Ta", "3a", 0, 0, 0.2152], ["Ta", "3a", 0, 0, 0.4995], ["Ta", "3a", 0, 0, 0.7137], ["P", "9b", 0.0016, 0.2872, 0.6076], ["P", "9b", 0.005, 0.7203, 0.1052], ["O", "9b", 0.0098, 0.1889, 0.5512], ["O", "9b", 0.0098, 0.1899, 0.2649], ["O", "9b", 0.0474, 0.8342, 0.7628], ["O", "9b", 0.0597, 0.8439, 0.0511], ["O", "9b", 0.1547, 0.6788, 0.1163], ["O", "9b", 0.1586, 0.6807, 0.8287], ["O", "9b", 0.1629, 0.4559, 0.3299], ["O", "9b", 0.1767, 0.4593, 0.6121]], "relaxed_in": "r²SCAN", "starting_structure": "a guess, made by putting other elements into another crystal's structure, and relaxing or resizing it with learned potentials"}, "values": {"static_permittivity": 10.8, "electronic_permittivity": 3.42, "ionic_permittivity": 7.35, "refractive_index": 1.85, "principal_refractive_indices": [1.839, 1.839, 1.867], "birefringence": 0.028, "reflectance_below_the_gap": 0.089, "electronic_polarisability_Å3_per_formula_unit": 52.0, "static_permittivity_tensor": [[11.8, 0, 0], [0, 11.8, 0], [0, 0, 8.72]], "electronic_permittivity_tensor": [[3.38, 0, 0], [0, 3.38, 0], [0, 0, 3.49]], "born_charges_e": [{"site": "Sn", "mean": 4.63, "tensor": [[4.65, 0.37, 0], [-0.37, 4.65, 0], [0, 0, 4.57]]}, {"site": "Ta1", "mean": 6.85, "tensor": [[7.03, 0.28, 0], [-0.28, 7.03, 0], [0, 0, 6.49]]}, {"site": "Ta2", "mean": 7.07, "tensor": [[7.06, -0.15, 0], [0.15, 7.06, 0], [0, 0, 7.09]]}, {"site": "Ta3", "mean": 5.46, "tensor": [[5.66, 0.35, 0], [-0.35, 5.66, 0], [0, 0, 5.06]]}, {"site": "P1", "mean": 4.3, "tensor": [[4.59, -0.53, -0.06], [-0.15, 4.37, 0.2], [1.31, 0.38, 3.93]]}, {"site": "P2", "mean": 4.6, "tensor": [[4.68, -0.61, 0.21], [0.15, 4.95, 0.64], [1.43, 0.69, 4.16]]}, {"site": "O1", "mean": -2.16, "tensor": [[-1.65, 1.04, 1.08], [0.77, -2.45, -1.54], [0.45, -1.11, -2.38]]}, {"site": "O2", "mean": -2.3, "tensor": [[-1.39, 0.86, 0.48], [1.2, -3.78, -1.26], [0.79, -1.55, -1.72]]}, {"site": "O3", "mean": -2.31, "tensor": [[-2.34, 1.54, -1.04], [1.24, -2.99, 1.0], [-1.01, 1.55, -1.59]]}, {"site": "O4", "mean": -1.86, "tensor": [[-1.32, 0.43, -0.46], [0.24, -2.08, 0.88], [-0.4, 0.79, -2.19]]}, {"site": "O5", "mean": -2.42, "tensor": [[-4.15, 0.5, -1.46], [0.41, -1.14, 0.08], [-2.0, 0.14, -1.97]]}, {"site": "O6", "mean": -2.19, "tensor": [[-3.1, -0.02, -1.96], [-0.11, -1.05, -0.04], [-1.38, 0.16, -2.43]]}, {"site": "O7", "mean": -1.82, "tensor": [[-1.48, -0.57, -0.69], [-0.4, -1.72, -0.91], [-0.56, -1.06, -2.26]]}, {"site": "O8", "mean": -1.84, "tensor": [[-1.48, -0.69, -0.21], [-0.84, -2.74, -0.47], [-0.58, -0.84, -1.29]]}], "infrared_active_frequencies_cm-1": [50, 80, 82, 99, 112, 124, 126, 137, 141, 145, 151, 160, 168, 175, 195, 205, 210, 220, 226, 230, 244, 256, 264, 288, 294, 303, 308, 331, 344, 357, 362, 388, 397, 400, 412, 419, 421, 426, 526, 534, 538, 547, 552, 557, 562, 565, 606, 611, 631, 636, 939, 944, 948, 960, 998, 998, 1049, 1057, 1059, 1063, 1073, 1079, 1099, 1180, 1198, 1218], "permittivity_that_each_adds": [0.59, 0.02, 0.69, 0.0, 0.02, 0.01, 0.05, 0.0, 0.07, 0.04, 0.15, 0.15, 0.0, 0.72, 0.04, 0.01, 0.52, 0.01, 0.26, 0.3, 0.24, 0.33, 0.03, 0.03, 0.09, 0.01, 0.93, 0.41, 0.06, 0.0, 0.19, 0.02, 0.0, 0.01, 0.0, 0.0, 0.01, 0.01, 0.01, 0.0, 0.0, 0.0, 0.01, 0.0, 0.0, 0.0, 0.0, 0.05, 0.01, 0.0, 0.52, 0.04, 0.0, 0.03, 0.03, 0.33, 0.01, 0.06, 0.0, 0.01, 0.0, 0.17, 0.0, 0.0, 0.0, 0.0], "other_optical_frequencies_cm-1": [], "highest_polar_longitudinal_frequency_cm-1": 1221}, "ground_state": {"method": "r²SCAN", "program": "dft", "energy_above_hull_meV_per_atom": 3, "magnetic_order": "ferromagnetic", "kind_of_order_is_decided_in_this_method": false}, "notes_on_the_results": {"notes": ["In r²SCAN the gap is under 0.3 eV, so the crystal was relaxed again in PBEsol+U, with a U of 2.5 eV on Ta. These results are for that crystal, and the structure that is given is the one from which it began. The new cell is 0.8% larger, and its gap on the k-mesh is 0.78 eV.", "The least direct gap is only 0.79 eV in PBEsol+U, whose gaps are usually too narrow, so the electronic permittivity and the figures that grow with it may be too large. In our tests r²SCAN's ε∞ was 7% above measurement in GaAs, but 29% in Cu₂O, whose band edge has d states.", "Of the 7.35 that the ions add to the mean permittivity, 0.93 comes from the vibration at 308 cm⁻¹ (kinetic energy 84% O), 0.72 from that at 175 cm⁻¹ (71% O, 17% Ta and 10% P) and 0.69 from that at 82 cm⁻¹ (63% O and 31% Ta). The lowest vibration that adds 0.1 or more is at 50 cm⁻¹ (86% O), and adds 0.59. The polar vibrations' mean frequency, weighted by what each adds and taken over inverse squares, is 129 cm⁻¹.", "The lowest optical vibration's kinetic energy is 86% O, and the highest one's 66% O and 34% P.", "With so narrow a gap the electronic permittivity can be far off.", "The remaining notes are on the crystal's structure and ground state.", "The magnetic order is undecided, since the lowest states are too close to rank with confidence.", "Without a U, the gap in r²SCAN of a compound with moments on an open d shell can be several times too narrow."]}, "run_times": {"this_property": ["PBEsol+U single point, 2 runs (34 atoms, 25 k-points, spin-polarised): 39 to 51 s each on 4 vCPUs (Intel Xeon).", "PBEsol+U single point, 2 runs (34 atoms, spin-polarised): 26 s (98 k-points) and 46 s (128 k-points) on 16 vCPUs (Intel Xeon).", "PBEsol+U search for the lowest filling of the orbitals (34 atoms, 9 k-points, spin-polarised, light settings): 4.5 min on 4 vCPUs (Intel Xeon).", "PBEsol+U relaxation (34 atoms, 50 k-points, spin-polarised, 10 steps): 60 s on 16 vCPUs (Intel Xeon).", "PBEsol+U single point with band energies, 2 runs (34 atoms, 98 k-points, spin-polarised): 51 s (bands at 15 k-points) and 98 s (bands at 43 k-points) on 16 vCPUs (Intel Xeon).", "PBEsol+U DFPT Γ-point phonons, permittivity and Born charges with their ground state (34 atoms, 98 k-points, further k-points of its own for the field's response, spin-polarised): 47 min on 16 vCPUs (Intel Xeon).", "Together these used 14 vCPU-hours."]}}